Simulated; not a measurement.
{"formula": "Cs3AcU2Se6", "space_group": "C2/m", "property": "orbital make-up of the electronic states", "method": {"name": "r²SCAN+rVV10, with Löwdin's projections of the states", "program": "our DFT code", "known_error": "In our tests on 61 crystals, our DFT code and VASP agreed within 0.05 eV on a centre and 1 point on a share nine times in ten, but another choice of orbitals often changes a share by 10 to 60% of itself, and typically moves a centre by 0.1 eV, or by 0.3 for an early metal's d and 0.7 for a metal's p."}, "notes": ["Our DFT code projects the states on free atoms' orbitals, made orthogonal by Löwdin's method, and our own script averages over energy, so counts and shares are approximate.", "A shell's centre is the mean energy of the middle 80% of its filled states, over all its element's atoms, and its marks are the means around their 10% and 90% points. Its count includes its share of the bonds, so a formally empty shell has one too.", "Energies are from the valence-band top, and states are counted down to −12 eV, or −17 for Cs 5p, Ac 6d, U 6d and Se 4p. A shell may have gaps between its marks, so its centre is a mean and needn't be a level. Weight in a distant band can pull a mark far out, and the centre too.", "In reality the 5f states of U are much changed by spin–orbit coupling and by correlation, which are left out, so their figures are only a rough guide.", "The shares of the highest filled and the lowest empty state are means over any states that are degenerate with them. Those within 0.3 eV can differ, since a flatter band nearby can outweigh that state.", "The rest of the states lies in shells that aren't named, such as most elements' outer s, or in no orbital, as between the atoms. Most metals' empty p shells aren't projected on, so their neighbours' counts and shares take in part of that weight.", "The empty d shell of Cs isn't projected on, so the other atoms' shares take in part of that weight.", "The d shells of Ac and U are wide enough to take in part of the neighbours' states, so their weight in the filled states can be too high.", "The f shell of Ac is empty in the free atom, so its count is mixed in from other states, and its weight in the filled states depends much on the projection.", "These states are calculated without spin–orbit coupling, which would split Cs 5p and Se 4p.", "The remaining notes are on the crystal's structure and ground state.", "A partly filled 5f shell has several states in r²SCAN, and a calculation can end in one that is up to 0.1 eV per atom above the lowest, with another gap and another ranking of the magnetic orders.", "The ground state's moments on uranium are the spins alone, without the orbital moments that spin–orbit coupling brings. The real moments on uranium, and their order, may be quite different, or they may vanish.", "r²SCAN puts the filled 5f levels of uranium too high and the empty ones too low, so the real gap may be much wider than r²SCAN's.", "r²SCAN+rVV10 can choose the wrong magnetic order, or give one to a crystal that really has none."], "structure": {"cell": {"a": 7.678, "b": 13.322, "c": 8.723, "beta": 107.15}, "sites": [["Cs", "2a", 0, 0, 0], ["Cs", "4g", 0, 0.3362, 0], ["Ac", "2d", 0, 0.5, 0.5], ["U", "4h", 0, 0.1668, 0.5], ["Se", "4i", 0.2179, 0, 0.6923], ["Se", "8j", 0.2378, 0.327, 0.694]], "relaxed_in": "r²SCAN+rVV10", "starting_structure": "a calculated one from the Alexandria database"}, "values": {"filled_shells": {"Cs 5p": {"electrons_per_atom": 6.0, "centre_eV": -10.02, "lower_mark_eV": -10.4, "upper_mark_eV": -9.8}, "Ac 6d": {"electrons_per_atom": 1.8, "centre_eV": null, "lower_mark_eV": null, "upper_mark_eV": -2.4}, "Ac 5f": {"electrons_per_atom": 0.4, "centre_eV": -3.05, "lower_mark_eV": -4.6, "upper_mark_eV": -2.3}, "U 6d": {"electrons_per_atom": 1.9, "centre_eV": null, "lower_mark_eV": null, "upper_mark_eV": -2.9}, "U 5f": {"electrons_per_atom": 3.2, "centre_eV": -0.28, "lower_mark_eV": -1.9, "upper_mark_eV": -0.1}, "Se 4p": {"electrons_per_atom": 4.8, "centre_eV": -3.25, "lower_mark_eV": -4.3, "upper_mark_eV": -2.5}}, "shares_within_0.3_eV_of_the_valence_band_top_percent": {"U 5f": 92, "Se 4p": 3, "U 6d": 2, "Ac 6d": 1, "the rest": 1}, "shares_within_0.3_eV_of_the_conduction_band_bottom_percent": {"U 6d": 40, "Ac 6d": 21, "U 5f": 7, "Se 4p": 7, "Ac 5f": 1, "the rest": 25}, "shares_of_the_highest_filled_state_percent": {"U 5f": 88, "Se 4p": 7, "U 6d": 2, "Ac 6d": 1, "the rest": 1}, "shares_of_the_lowest_empty_state_percent": {"U 6d": 40, "Ac 6d": 24, "Se 4p": 6, "U 5f": 4, "the rest": 26}, "other_spins_edge_below_the_valence_band_top_eV": 2.29, "other_spins_edge_above_the_conduction_band_bottom_eV": 0.24, "top_and_bottom_have_opposite_spins": false}, "ground_state": {"method": "r²SCAN+rVV10", "program": "our DFT code", "energy_above_hull_meV_per_atom": 7, "magnetic_order": "ferromagnetic"}, "notes_on_the_results": {"notes": ["Part of Ac 6d lies far down, among the s bands, which pull its lower mark down to −13.4 eV, and can pull its centre too, which comes out at −4.68 eV, so neither is given as a value.", "Part of U 6d lies far down, among the s bands, which pull its lower mark down to −13.3 eV, and can pull its centre too, which comes out at −4.68 eV, so neither is given as a value.", "The highest energy at which Cs 5p holds most of the states is −9.75 eV, and the next band begins 4.90 eV above that."]}, "run_times": {"this_property": ["Our DFT code, r²SCAN+rVV10 single point with density of states (12 atoms, 100 k-points, 567-point k-mesh for the density of states, spin-polarised): 10 min on 16 vCPUs (Intel Xeon)."]}}